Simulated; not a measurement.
{"material": "amorphous SiO₂/largely crystalline HfO₂ with an oxide layer of 75% Ce and 25% Nb", "family": "dipole layers between amorphous silica and largely crystalline hafnia", "design": {"dopant": "Nb", "codopant": "Ce", "share": 75}, "added_cations_1e14_per_cm2": {"Ce": 5.44, "Nb": 1.81}, "method": "Learned potentials made this structure. NEP89 quenched the two films, and PET-MAD relaxed them, and then, with every mass set to 25 u, melted the middle of the stack at 5000 K, held it at 3200 K for 4.5 ps, cooled it to 1400 K in 9 ps and then to 100 K, and relaxed it. r²SCAN at 500 eV (PAW, Γ point, dipole correction) then relaxed it for up to 12 steps, towards 0.12 eV/Å. Atoms tagged 0 stayed where the potentials put them, and those tagged 2 moved as one body. The undoped stacks' and crystalline oxides' values were calculated beforehand in the DFT code, with the same PAW files. A threshold shift is the vacuum step of a blank, which is the same stack with a layer of HfO₂, less this stack's.", "check_against_measurements": "This method missed its check: for six elements, differences between mean shifts were 0.32 V off, where 0.25 was allowed and predicting no change gives 0.44. That supports a large change's direction, and not its size. The other quantities are unchecked. No measured shift was compared for Ce. No measured shift was compared for Nb.", "limits": "There is no silicon channel, gate metal or fixed charge, and the layer was put at the interface by hand. The potentials have no explicit long-range electrostatics. PET-MAD's energies favour large dipoles more than r²SCAN's do, so it probably exaggerates differences between layers. The slab's free faces can set its gap. The melt's height is fixed by an assumed volume for each oxide, which the added thickness mostly repeats.", "note": "This is one small glass. Its step scatters from glass to glass by 0.6 to 1.2 V, depending on the layer, so only the mean of many is a prediction. A state's shares are as the DFT code divides it among the atoms, and another division would give other shares.", "zero_of_the_shifts": "The blank only adds HfO₂ to HfO₂, which should shift nothing, yet its vacuum step lies 0.26 ± 0.05 V from that of the stack with no layer, for an unknown cause. So the zero of these shifts is unsure by about that much, and those from the blank were mostly more negative than the measured ones.", "threshold_shift_of_all_cells_V": {"mean": -0.548, "standard_error": 0.058, "cells": 121, "mean_from_the_stack_with_no_layer": -0.285}, "r2SCAN": {"vacuum_step_hafnia_less_silica_eV": -1.86, "slab_gap_eV": 1.784, "highest_filled_state_shares": {"Si": 0.0, "O": 0.94, "Hf": 0.04, "Ce": 0.01, "Nb": 0.0}, "lowest_empty_state_shares": {"Si": 0.0, "O": 0.05, "Hf": 0.0, "Ce": 0.95, "Nb": 0.0}, "threshold_shift_V": 0.166, "largest_force_left_eV_per_angstrom": 0.11, "dopants": {"Ce": {"effective_coordination_number": 4.93, "oxygen_bond_angstrom": 2.215, "share_of_its_oxygens_on_Si": 0.45, "share_of_its_oxygens_on_Hf": 0.41}, "Nb": {"effective_coordination_number": 4.6, "oxygen_bond_angstrom": 1.93, "share_of_its_oxygens_on_Si": 0.2, "share_of_its_oxygens_on_Hf": 0.4}}, "Si_O_Si_bridges": 40, "oxygens_on_one_Si": 16, "O_O_bonds": 0}, "structure_from_the_learned_potentials": {"cell_angstrom": [10.5, 10.5, 30.0], "elements": "Si O O O O O Si O O O O O Si Si O Si O O O Si O O O Si O Si Si Si O O Si Si O Si Si Si O O O Si Si O Si O O Si O O O O O Si O Si O O O O Si O Si O Si O O O O O O O O O O O O O O O Hf Hf O O O O O Hf Hf Hf Hf O O O O O O O Hf O Hf Hf O Hf O Hf Hf O O O O O Hf O O O O O O Hf O O O Hf O O Hf Hf O Hf O O Hf O Hf Hf O Hf O O O O O O Hf Hf O Ce O O O Nb O Ce O O O Ce O O O Ce O O Ce O O O Ce Nb O", "tags": "1101111100111111100001001000011101100010000010000010101010100010111001111112221212212121112122112122222122211121121221121211111222122122111222111111111111111111111111111", "positions_angstrom": [[0.397, 1.951, 11.943], [2.195, 4.894, 13.13], [5.498, 1.942, 8.033], [6.57, 5.826, 11.635], [7.398, 2.137, 13.154], [3.396, 8.659, 9.773], [2.655, 7.186, 9.622], [7.341, 9.801, 14.468], [8.62, 5.064, 6.934], [3.021, 6.167, 8.24], [9.429, 9.868, 18.432], [7.766, 3.568, 11.005], [3.605, 9.998, 10.731], [6.803, 2.39, 11.628], [5.286, 2.93, 11.693], [9.871, 6.688, 13.028], [2.827, 7.158, 13.97], [2.45, 4.68, 6.031], [6.457, 4.384, 8.262], [3.416, 8.642, 6.494], [3.221, 0.674, 7.673], [8.207, 5.778, 9.517], [1.993, 8.897, 7.29], [6.089, 3.212, 7.211], [0.196, 0.543, 12.779], [8.752, 9.887, 7.556], [2.376, 6.126, 6.725], [6.188, 8.374, 8.045], [5.011, 3.895, 6.208], [3.774, 0.999, 9.988], [2.237, 6.42, 12.607], [6.477, 9.906, 10.866], [9.232, 0.253, 6.256], [7.915, 5.189, 10.997], [7.553, 8.632, 13.383], [0.744, 7.982, 7.817], [3.233, 3.182, 8.026], [9.786, 8.64, 7.728], [1.084, 7.548, 9.344], [7.53, 5.58, 8.049], [8.826, 3.444, 6.835], [0.48, 1.343, 7.874], [0.002, 1.269, 6.314], [3.533, 9.895, 5.464], [2.867, 6.469, 11.072], [3.462, 3.5, 6.427], [7.404, 2.807, 6.363], [4.726, 8.61, 7.428], [8.807, 0.345, 8.875], [3.287, 2.171, 5.52], [6.441, 7.485, 13.656], [3.953, 1.818, 8.575], [10.126, 3.055, 12.855], [2.821, 0.724, 6.067], [1.952, 2.357, 11.764], [9.991, 2.781, 5.907], [6.893, 0.994, 10.759], [9.069, 2.975, 8.377], [6.216, 5.929, 13.229], [6.768, 6.92, 7.627], [9.789, 1.638, 8.934], [0.836, 6.633, 6.887], [10.273, 9.3, 17.09], [7.237, 9.408, 7.382], [5.008, 9.869, 11.527], [10.272, 1.832, 10.443], [0.789, 7.188, 12.43], [3.229, 7.18, 5.813], [1.272, 0.677, 5.553], [9.134, 5.677, 11.984], [10.138, 5.861, 14.399], [6.32, 8.887, 9.586], [0.158, 0.006, 16.073], [0.608, 5.98, 19.101], [1.058, 3.241, 19.228], [10.117, 5.307, 24.487], [2.06, 5.312, 24.526], [7.628, 3.564, 22.718], [2.776, 2.002, 19.15], [0.912, 0.057, 24.107], [1.287, 0.485, 19.352], [10.154, 3.556, 22.529], [2.061, 8.806, 24.526], [8.619, 7.129, 18.835], [4.862, 5.318, 24.468], [10.209, 10.384, 20.39], [3.492, 8.811, 22.991], [9.408, 3.418, 20.104], [2.482, 5.375, 18.841], [3.648, 8.928, 20.853], [4.863, 1.818, 24.469], [0.853, 8.622, 20.421], [10.154, 7.058, 22.53], [4.903, 7.063, 22.509], [9.446, 8.125, 16.369], [3.585, 1.677, 20.964], [8.745, 5.314, 23.014], [7.349, 3.312, 19.93], [8.745, 1.814, 23.014], [0.912, 7.059, 24.108], [7.63, 7.066, 22.718], [6.153, 0.066, 24.101], [4.862, 8.816, 24.465], [2.378, 9.044, 19.142], [0.914, 3.558, 24.108], [2.374, 0.058, 22.708], [4.902, 3.562, 22.513], [2.55, 1.869, 17.134], [6.19, 3.917, 17.576], [3.685, 5.426, 20.845], [6.155, 3.565, 24.101], [3.623, 3.756, 15.208], [5.62, 1.244, 16.569], [7.302, 5.316, 24.531], [9.255, 1.623, 20.905], [2.377, 3.562, 22.711], [10.117, 8.814, 24.486], [7.517, 8.854, 19.18], [6.176, 8.856, 20.698], [2.064, 1.808, 24.526], [6.872, 0.238, 19.033], [6.155, 7.066, 24.098], [9.092, 5.275, 20.91], [5.982, 7.805, 18.432], [4.904, 7.223, 20.313], [6.982, 2.159, 18.051], [6.058, 5.628, 19.822], [3.494, 1.811, 22.994], [7.305, 1.818, 24.536], [7.626, 0.068, 22.719], [5.304, 3.842, 20.313], [7.302, 8.817, 24.532], [3.493, 5.313, 22.994], [5.092, 0.147, 20.316], [2.374, 7.061, 22.706], [8.744, 8.817, 23.012], [8.845, 8.844, 20.851], [5.311, 2.023, 19.375], [8.111, 2.117, 15.93], [4.901, 0.064, 22.512], [10.122, 1.808, 24.482], [10.153, 0.054, 22.527], [9.937, 7.015, 20.338], [6.767, 1.13, 14.803], [2.517, 9.94, 11.923], [0.202, 2.064, 16.98], [4.735, 5.381, 13.488], [4.92, 6.195, 16.144], [3.756, 10.494, 18.812], [3.528, 5.596, 15.178], [9.055, 2.513, 18.322], [3.533, 3.115, 12.937], [2.312, 1.501, 14.387], [2.232, 5.634, 16.824], [9.052, 8.011, 13.437], [1.633, 9.99, 13.828], [7.504, 9.212, 11.877], [7.246, 5.025, 14.105], [8.603, 5.248, 16.674], [8.939, 3.81, 14.362], [3.713, 3.818, 18.922], [0.162, 3.738, 15.931], [10.393, 6.201, 16.647], [3.318, 9.975, 15.541], [3.331, 7.208, 18.939], [4.882, 1.54, 14.138], [6.708, 5.879, 17.548], [3.742, 1.205, 15.728], [1.148, 8.567, 17.592]]}, "structure_after_r2SCAN": {"cell_angstrom": [10.5, 10.5, 30.0], "elements": "Si O O O O O Si O O O O O Si Si O Si O O O Si O O O Si O Si Si Si O O Si Si O Si Si Si O O O Si Si O Si O O Si O O O O O Si O Si O O O O Si O Si O Si O O O O O O O O O O O O O O O Hf Hf O O O O O Hf Hf Hf Hf O O O O O O O Hf O Hf Hf O Hf O Hf Hf O O O O O Hf O O O O O O Hf O O O Hf O O Hf Hf O Hf O O Hf O Hf Hf O Hf O O O O O O Hf Hf O Ce O O O Nb O Ce O O O Ce O O O Ce O O Ce O O O Ce Nb O", "tags": "1101111100111111100001001000011101100010000010000010101010100010111001111112221212212121112122112122222122211121121221121211111222122122111222111111111111111111111111111", "positions_angstrom": [[0.356, 1.81, 11.928], [2.153, 4.835, 13.068], [5.498, 1.942, 8.033], [6.579, 5.752, 11.535], [7.336, 2.11, 13.008], [3.438, 8.618, 9.72], [2.662, 7.172, 9.579], [7.38, 9.643, 14.432], [8.62, 5.064, 6.934], [3.021, 6.167, 8.24], [9.461, 9.668, 18.069], [7.76, 3.486, 10.864], [3.609, 9.959, 10.662], [6.763, 2.348, 11.476], [5.261, 2.914, 11.513], [9.842, 6.544, 12.917], [2.73, 7.132, 13.836], [2.45, 4.68, 6.031], [6.457, 4.384, 8.262], [3.416, 8.642, 6.494], [3.221, 0.674, 7.673], [8.255, 5.769, 9.491], [1.993, 8.897, 7.29], [6.089, 3.212, 7.211], [0.16, 0.369, 12.679], [8.752, 9.887, 7.556], [2.376, 6.126, 6.725], [6.188, 8.374, 8.045], [5.011, 3.895, 6.208], [3.774, 0.982, 9.98], [2.192, 6.345, 12.491], [6.449, 9.881, 10.821], [9.232, 0.253, 6.256], [7.912, 5.094, 10.912], [7.515, 8.534, 13.278], [0.744, 7.982, 7.817], [3.233, 3.182, 8.026], [9.786, 8.64, 7.728], [1.092, 7.555, 9.343], [7.53, 5.58, 8.049], [8.826, 3.444, 6.835], [0.48, 1.343, 7.874], [0.002, 1.269, 6.314], [3.533, 9.895, 5.464], [2.875, 6.413, 11.003], [3.462, 3.5, 6.427], [7.404, 2.807, 6.363], [4.726, 8.61, 7.428], [8.807, 0.345, 8.875], [3.287, 2.171, 5.52], [6.317, 7.464, 13.478], [3.953, 1.818, 8.575], [10.114, 2.874, 12.902], [2.821, 0.724, 6.067], [1.89, 2.263, 11.697], [9.991, 2.781, 5.907], [6.835, 0.953, 10.63], [9.069, 2.975, 8.377], [6.116, 5.892, 13.094], [6.768, 6.92, 7.627], [9.789, 1.638, 8.934], [0.836, 6.633, 6.887], [10.277, 9.054, 16.759], [7.237, 9.408, 7.382], [4.988, 9.827, 11.505], [10.212, 1.819, 10.449], [0.726, 7.071, 12.277], [3.229, 7.18, 5.813], [1.272, 0.677, 5.553], [9.121, 5.444, 11.961], [10.134, 5.744, 14.289], [6.314, 8.828, 9.591], [0.209, -0.261, 15.741], [0.68, 5.72, 18.836], [1.128, 3.049, 18.971], [10.195, 5.063, 24.104], [2.138, 5.069, 24.144], [7.706, 3.321, 22.336], [2.79, 1.776, 18.839], [0.99, -0.187, 23.724], [1.318, 0.25, 18.95], [10.232, 3.313, 22.147], [2.139, 8.562, 24.144], [8.762, 6.92, 18.428], [4.939, 5.075, 24.085], [10.256, 10.162, 20.016], [3.57, 8.568, 22.609], [9.542, 3.192, 19.773], [2.555, 5.126, 18.586], [3.715, 8.7, 20.459], [4.941, 1.574, 24.087], [0.915, 8.406, 20.054], [10.232, 6.815, 22.148], [4.98, 6.82, 22.127], [9.423, 7.914, 16.024], [3.632, 1.389, 20.594], [8.823, 5.071, 22.632], [7.455, 3.125, 19.539], [8.822, 1.571, 22.631], [0.99, 6.816, 23.726], [7.708, 6.823, 22.336], [6.231, -0.177, 23.719], [4.939, 8.572, 24.083], [2.434, 8.81, 18.772], [0.991, 3.314, 23.726], [2.452, -0.185, 22.326], [4.98, 3.318, 22.131], [2.564, 1.679, 16.832], [6.186, 3.67, 17.274], [3.754, 5.202, 20.463], [6.232, 3.322, 23.719], [3.608, 3.606, 14.962], [5.636, 1.045, 16.308], [7.379, 5.072, 24.148], [9.308, 1.39, 20.544], [2.454, 3.318, 22.329], [10.195, 8.571, 24.103], [7.582, 8.622, 18.784], [6.253, 8.609, 20.314], [2.141, 1.564, 24.143], [6.94, -0.003, 18.65], [6.232, 6.822, 23.716], [9.145, 5.051, 20.541], [6.052, 7.584, 18.036], [4.984, 7.007, 19.922], [7.102, 1.951, 17.763], [6.114, 5.421, 19.404], [3.571, 1.567, 22.612], [7.382, 1.574, 24.154], [7.704, -0.176, 22.337], [5.41, 3.624, 19.924], [7.379, 8.574, 24.149], [3.57, 5.07, 22.611], [5.154, -0.092, 19.936], [2.451, 6.818, 22.324], [8.822, 8.573, 22.63], [8.898, 8.615, 20.469], [5.432, 1.786, 19.09], [8.117, 1.971, 15.687], [4.979, -0.179, 22.13], [10.199, 1.564, 24.1], [10.23, -0.189, 22.144], [9.994, 6.797, 20.003], [6.761, 0.974, 14.585], [2.466, 9.865, 11.784], [0.271, 1.837, 16.567], [4.626, 5.337, 13.243], [4.83, 6.039, 15.878], [3.803, 10.279, 18.433], [3.4, 5.444, 14.948], [9.2, 2.224, 18.014], [3.524, 2.977, 12.777], [2.297, 1.248, 14.227], [2.187, 5.437, 16.574], [8.969, 7.834, 13.259], [1.601, 9.722, 13.686], [7.506, 9.267, 11.847], [7.086, 5.04, 14.092], [8.607, 4.931, 16.426], [8.816, 3.768, 14.241], [3.776, 3.56, 18.574], [0.174, 3.592, 15.726], [10.379, 6.012, 16.527], [3.337, 9.691, 15.347], [3.391, 6.978, 18.57], [4.862, 1.307, 13.902], [6.669, 5.645, 17.087], [3.77, 0.92, 15.5], [1.128, 8.276, 17.263]]}, "run_times": ["melt and quench of 2 cells with the learned potential PET-MAD, 64 runs (169 atoms): 2,095 to 5,695 s each on 4 vCPUs (AMD EPYC, Intel Xeon).", "r²SCAN relaxation, 127 runs (169 atoms): 546 to 6,864 s each on 16 vCPUs (AMD EPYC, Intel Xeon).", "HSE06 single point, 4 runs (169 atoms): 672 to 1,962 s each on 16 vCPUs (AMD EPYC, Intel Xeon).", "r²SCAN relaxation, with no result as it passed its time limit: 21,604 s on 16 vCPUs (Intel Xeon)."]}